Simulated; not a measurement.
{"formula": "Ba2GdInSe5", "space_group": "Cmc2_1", "property": "the gap and the moments in a hybrid functional", "method": {"name": "a hybrid functional, starting from the crystal as relaxed in r²SCAN+rVV10", "program": "dft", "settings": {"hybrid": "r2SCANh"}, "run_in": "r²SCANh", "as_run": ["The DFT code calculated the crystal as relaxed in r²SCAN+rVV10, with no atom moved and in its magnetic order, in r²SCANh, which has 10% exact exchange at every range, with the rest of exchange and correlation from r²SCAN."], "in_general": "Bands and any moments are made self-consistent in the hybrid from the ground state's magnetic order, with atoms held and without spin–orbit coupling. The less a crystal screens, the more exact exchange it needs. In our tests against 125 nonmagnetic solids' measured gaps, HSE06 was mostly nearer where PBE0 gave under 5 eV, which averaged 0.5 too wide. PBE0 was nearer above. Beyond 6.5 eV both fell short. The DFT code gives the levels and the moments, and our own scripts find the band edges among them."}, "notes": ["The DFT code calculated the crystal as relaxed in r²SCAN+rVV10, with no atom moved and in its magnetic order, in r²SCANh, which has 10% exact exchange at every range, with the rest of exchange and correlation from r²SCAN."], "values": {"band_gap_by_r²SCANh_in_eV": 2.11}, "structure": {"cell": {"a": 4.289, "b": 18.856, "c": 13.31}, "sites": [["Ba", "4a", 0, 0.1169, 0], ["Ba", "4a", 0, 0.1318, 0.3677], ["Gd", "4a", 0, 0.2106, 0.6645], ["In", "4a", 0, 0.4483, 0.2447], ["Se", "4a", 0, 0.049, 0.6316], ["Se", "4a", 0, 0.291, 0.0228], ["Se", "4a", 0, 0.3136, 0.3144], ["Se", "4a", 0, 0.3576, 0.6813], ["Se", "4a", 0, 0.4949, 0.9164]], "relaxed_in": "r²SCAN+rVV10", "starting_structure": "a measured one from the Crystallography Open Database"}, "notes_on_the_results": {"notes": ["Band gap (r²SCANh): 2.11 eV, direct. That is in the zone of the magnetic cell, which is twice as large as the crystal's primitive cell and folds its bands. r²SCAN+rVV10's own gap is 1.55 eV, and direct.", "Moments in r²SCANh: Gd 7.00 (6.98 before) μB, with a net moment of 0.00 μB per formula unit."]}, "run_times": {"this_calculation": ["r²SCANh single point with band energies (36 atoms, 4 k-points, bands at 4 k-points, spin-polarised): 3.8 min on 32 vCPUs (AMD EPYC)."]}}